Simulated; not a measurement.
{"material": "amorphous SiO₂/largely crystalline HfO₂ with an oxide layer of 75% Lu and 25% Ca", "family": "dipole layers between amorphous silica and largely crystalline hafnia", "design": {"dopant": "Ca", "codopant": "Lu", "share": 75}, "added_cations_1e14_per_cm2": {"Ca": 1.81, "Lu": 5.44}, "method": "Learned potentials made this structure. NEP89 quenched the two films, and PET-MAD relaxed them, and then, with every mass set to 25 u, melted the middle of the stack at 5000 K, held it at 3200 K for 4.5 ps, cooled it to 1400 K in 9 ps and then to 100 K, and relaxed it. r²SCAN at 500 eV (PAW, Γ point, dipole correction) then relaxed it for up to 12 steps, towards 0.12 eV/Å. Atoms tagged 0 stayed where the potentials put them, and those tagged 2 moved as one body. The undoped stacks' and crystalline oxides' values were calculated beforehand in the DFT code, with the same PAW files. A threshold shift is the vacuum step of a blank, which is the same stack with a layer of HfO₂, less this stack's.", "check_against_measurements": "This method missed its check: for six elements, differences between mean shifts were 0.32 V off, where 0.25 was allowed and predicting no change gives 0.44. That supports a large change's direction, and not its size. The other quantities are unchecked. No measured shift was compared for Ca. No measured shift was compared for Lu.", "limits": "There is no silicon channel, gate metal or fixed charge, and the layer was put at the interface by hand. The potentials have no explicit long-range electrostatics. PET-MAD's energies favour large dipoles more than r²SCAN's do, so it probably exaggerates differences between layers. The slab's free faces can set its gap. The melt's height is fixed by an assumed volume for each oxide, which the added thickness mostly repeats.", "note": "This is one small glass. Its step scatters from glass to glass by 0.6 to 1.2 V, depending on the layer, so only the mean of many is a prediction. A state's shares are as the DFT code divides it among the atoms, and another division would give other shares.", "zero_of_the_shifts": "The blank only adds HfO₂ to HfO₂, which should shift nothing, yet its vacuum step lies 0.26 ± 0.05 V from that of the stack with no layer, for an unknown cause. So the zero of these shifts is unsure by about that much, and those from the blank were mostly more negative than the measured ones.", "threshold_shift_of_all_cells_V": {"mean": -0.442, "standard_error": 0.078, "cells": 128, "mean_from_the_stack_with_no_layer": -0.178}, "r2SCAN": {"vacuum_step_hafnia_less_silica_eV": -1.381, "slab_gap_eV": 3.862, "highest_filled_state_shares": {"Si": 0.02, "O": 0.87, "Hf": 0.01, "Lu": 0.1, "Ca": 0.0}, "lowest_empty_state_shares": {"Si": 0.01, "O": 0.49, "Hf": 0.42, "Lu": 0.04, "Ca": 0.05}, "threshold_shift_V": -0.147, "largest_force_left_eV_per_angstrom": 1.014, "dopants": {"Ca": {"effective_coordination_number": 5.32, "oxygen_bond_angstrom": 2.375, "share_of_its_oxygens_on_Si": 0.18, "share_of_its_oxygens_on_Hf": 0.82}, "Lu": {"effective_coordination_number": 5.76, "oxygen_bond_angstrom": 2.224, "share_of_its_oxygens_on_Si": 0.31, "share_of_its_oxygens_on_Hf": 0.76}}, "Si_O_Si_bridges": 43, "oxygens_on_one_Si": 10, "O_O_bonds": 0}, "structure_from_the_learned_potentials": {"cell_angstrom": [10.5, 10.5, 29.0], "elements": "Si O O O O O O O O O Si O Si O O Si Si Si O O O O Si O O O O O Si O O Si O O O Si Si O O O O O O O O Si O Si O O Si Si Si O Si Si Si Si O O Si O O Si O O O Si O O Si O O O Hf Hf Hf O O Hf Hf O O O O Hf O O O Hf O O Hf O O O Hf O O Hf Hf Hf O Hf O O O O Hf O Hf O O O Hf Hf O O O O Hf O Hf O Hf O O O O Hf O O O O O O O Hf O O O O Hf Hf O Lu O Ca O Lu O Lu O O Ca O O Lu Lu O O Lu O", "tags": "1011111110001011000010010010010011111100010010001011111110001100110001112112111111112222111212121212212112212222211121222121221212221121112112221111111111111111111", "positions_angstrom": [[6.802, 4.307, 11.581], [1.604, 3.578, 8.643], [9.045, 1.665, 9.524], [2.415, 2.897, 11.095], [7.727, 5.549, 12.008], [8.132, 9.73, 9.889], [7.016, 0.162, 12.182], [5.848, 4.712, 10.326], [5.592, 9.293, 10.48], [5.848, 6.997, 9.005], [1.526, 3.075, 7.11], [8.261, 9.441, 5.378], [9.245, 2.328, 10.957], [1.726, 1.472, 7.044], [9.974, 6.748, 11.855], [0.903, 6.741, 11.028], [8.939, 3.014, 6.024], [4.393, 4.19, 7.052], [9.164, 0.213, 7.501], [5.529, 4.785, 5.993], [4.045, 0.897, 10.68], [5.599, 0.946, 6.207], [9.341, 0.075, 5.884], [0.03, 9.386, 12.995], [7.541, 5.536, 7.563], [2.897, 3.779, 6.446], [4.956, 7.469, 16.494], [0.413, 10.182, 5.622], [8.28, 0.438, 8.822], [1.898, 7.247, 12.22], [4.138, 5.215, 8.284], [7.196, 8.347, 6.01], [1.459, 5.335, 10.531], [7.621, 8.123, 11.833], [0.599, 10.197, 10.399], [0.443, 0.065, 12.012], [1.446, 9.169, 9.469], [5.965, 3.802, 12.831], [1.435, 9.415, 7.862], [3.192, 10.084, 5.974], [8.231, 4.339, 5.321], [9.816, 1.275, 12.041], [5.116, 2.912, 7.747], [6.744, 0.899, 8.537], [8.426, 6.712, 9.725], [7.1, 5.345, 6.003], [7.702, 2.66, 7.048], [7.386, 6.855, 8.506], [2.963, 9.159, 10.02], [7.171, 6.848, 5.323], [1.354, 3.762, 10.233], [4.887, 5.843, 9.594], [3.12, 1.62, 11.844], [10.332, 3.485, 10.729], [4.315, 10.019, 9.823], [8.424, 6.824, 11.331], [7.069, 9.494, 11.119], [1.708, 10.411, 6.606], [7.702, 8.119, 7.54], [9.097, 1.572, 5.233], [2.349, 5.146, 16.073], [4.213, 7.858, 13.16], [4.488, 10.1, 8.203], [6.295, 1.896, 7.345], [0.82, 7.699, 9.745], [1.913, 0.687, 12.425], [5.653, 8.899, 6.028], [4.717, 10.113, 6.594], [10.487, 3.394, 6.535], [2.69, 3.64, 15.544], [3.515, 6.773, 12.171], [3.967, 6.698, 10.596], [4.686, 5.986, 23.767], [1.03, 5.994, 20.215], [4.878, 6.295, 18.454], [6.125, 9.489, 22.24], [3.676, 8.188, 15.088], [3.006, 5.327, 17.589], [6.019, 5.354, 15.179], [7.912, 0.461, 19.76], [2.174, 7.63, 19.634], [3.559, 5.888, 19.897], [3.931, 8.126, 18.779], [6.361, 6.013, 20.098], [2.244, 5.988, 23.716], [0.874, 2.488, 22.235], [9.937, 9.488, 23.767], [5.01, 0.739, 21.949], [4.129, 0.564, 18.555], [10.084, 6.07, 17.336], [6.492, 9.438, 20.141], [10.259, 7.738, 21.952], [5.194, 2.322, 18.446], [5.011, 7.737, 21.954], [8.863, 2.282, 19.846], [10.26, 4.239, 21.951], [7.606, 0.829, 16.331], [2.244, 2.488, 23.708], [9.382, 0.734, 17.015], [8.79, 4.237, 23.344], [6.128, 2.488, 22.245], [7.644, 4.162, 19.521], [9.937, 5.988, 23.767], [6.976, 3.967, 16.193], [1.53, 9.564, 19.986], [5.01, 4.237, 21.953], [2.286, 0.736, 21.753], [6.742, 7.585, 18.053], [0.876, 5.989, 22.241], [2.244, 9.492, 23.714], [3.538, 4.236, 23.341], [7.495, 2.491, 23.723], [7.538, 4.234, 21.76], [7.442, 2.291, 14.911], [2.124, 4.426, 19.493], [7.831, 7.678, 19.704], [7.538, 0.743, 21.76], [6.699, 0.733, 18.13], [7.537, 7.738, 21.759], [4.685, 9.487, 23.764], [3.538, 0.736, 23.339], [8.811, 5.915, 19.132], [6.124, 5.987, 22.243], [5.991, 4.434, 18.099], [3.539, 7.736, 23.342], [7.495, 9.491, 23.714], [3.472, 2.893, 19.205], [2.288, 4.24, 21.754], [0.823, 7.48, 18.128], [8.79, 7.737, 23.343], [9.938, 2.486, 23.764], [10.259, 0.737, 21.949], [1.465, 0.991, 17.779], [6.311, 2.581, 20.097], [4.686, 2.485, 23.767], [1.12, 2.5, 20.06], [4.207, 9.976, 15.849], [2.388, 0.912, 19.537], [7.495, 5.989, 23.716], [0.826, 5.681, 15.76], [9.483, 7.75, 15.957], [2.288, 7.738, 21.758], [0.875, 9.488, 22.239], [8.791, 0.737, 23.343], [8.176, 3.196, 17.679], [0.337, 7.715, 14.264], [4.079, 1.974, 13.13], [0.251, 9.442, 17.257], [5.342, 2.475, 16.433], [5.292, 9.406, 17.649], [1.766, 8.654, 15.372], [7.184, 7.281, 15.926], [0.553, 4.35, 18.078], [8.993, 9.343, 19.338], [3.104, 1.4, 16.001], [3.588, 5.249, 12.57], [8.322, 5.488, 16.408], [4.316, 4.372, 14.192], [6.275, 1.752, 13.175], [3.209, 6.119, 15.09], [7.788, 2.97, 11.41], [10.237, 2.388, 18.218], [7.018, 9.531, 15.931]]}, "structure_after_r2SCAN": {"cell_angstrom": [10.5, 10.5, 29.0], "elements": "Si O O O O O O O O O Si O Si O O Si Si Si O O O O Si O O O O O Si O O Si O O O Si Si O O O O O O O O Si O Si O O Si Si Si O Si Si Si Si O O Si O O Si O O O Si O O Si O O O Hf Hf Hf O O Hf Hf O O O O Hf O O O Hf O O Hf O O O Hf O O Hf Hf Hf O Hf O O O O Hf O Hf O O O Hf Hf O O O O Hf O Hf O Hf O O O O Hf O O O O O O O Hf O O O O Hf Hf O Lu O Ca O Lu O Lu O O Ca O O Lu Lu O O Lu O", "tags": "1011111110001011000010010010010011111100010010001011111110001100110001112112111111112222111212121212212112212222211121222121221212221121112112221111111111111111111", "positions_angstrom": [[6.749, 4.262, 11.574], [1.604, 3.578, 8.643], [9.111, 1.682, 9.413], [2.411, 3.06, 11.038], [7.585, 5.596, 12.054], [8.132, 9.808, 9.975], [6.912, 0.248, 12.27], [5.738, 4.748, 10.389], [5.582, 9.387, 10.481], [5.848, 6.997, 9.005], [1.526, 3.075, 7.11], [8.261, 9.441, 5.378], [9.208, 2.445, 10.803], [1.726, 1.472, 7.044], [9.908, 6.791, 11.858], [0.818, 6.812, 11.004], [8.939, 3.014, 6.024], [4.393, 4.19, 7.052], [9.164, 0.213, 7.501], [5.529, 4.785, 5.993], [3.97, 0.989, 10.601], [5.599, 0.946, 6.207], [9.341, 0.075, 5.884], [-0.047, 9.565, 12.844], [7.541, 5.536, 7.563], [2.897, 3.779, 6.446], [5.227, 7.821, 15.825], [0.413, 10.182, 5.622], [8.28, 0.438, 8.822], [1.884, 7.23, 12.181], [4.138, 5.215, 8.284], [7.196, 8.347, 6.01], [1.377, 5.454, 10.416], [7.57, 8.183, 11.888], [0.602, 10.393, 10.285], [0.37, 0.25, 11.876], [1.427, 9.258, 9.468], [6.121, 3.534, 12.854], [1.435, 9.415, 7.862], [3.192, 10.084, 5.974], [8.231, 4.339, 5.321], [9.727, 1.424, 11.954], [5.116, 2.912, 7.747], [6.744, 0.899, 8.537], [8.388, 6.732, 9.759], [7.1, 5.345, 6.003], [7.702, 2.66, 7.048], [7.386, 6.855, 8.506], [2.928, 9.232, 10.05], [7.171, 6.848, 5.323], [1.324, 3.874, 10.187], [4.857, 5.86, 9.57], [3.053, 1.752, 11.725], [10.326, 3.579, 10.669], [4.292, 10.072, 9.82], [8.33, 6.848, 11.369], [7.029, 9.595, 11.188], [1.708, 10.411, 6.606], [7.702, 8.119, 7.54], [9.097, 1.572, 5.233], [2.449, 5.399, 15.591], [4.283, 8.024, 12.71], [4.488, 10.1, 8.203], [6.295, 1.896, 7.345], [0.71, 7.85, 9.798], [1.828, 0.861, 12.364], [5.653, 8.899, 6.028], [4.717, 10.113, 6.594], [10.487, 3.394, 6.535], [2.684, 3.873, 15.094], [3.521, 6.815, 11.954], [3.803, 6.775, 10.358], [4.978, 6.181, 23.078], [1.364, 6.174, 19.556], [5.19, 6.476, 17.766], [6.417, 9.684, 21.552], [3.867, 8.487, 14.585], [3.324, 5.533, 17.022], [6.196, 5.566, 14.875], [8.232, 0.738, 19.013], [2.548, 7.794, 18.976], [3.927, 6.099, 19.281], [4.285, 8.312, 18.109], [6.634, 6.198, 19.42], [2.536, 6.183, 23.027], [1.167, 2.683, 21.546], [10.229, 9.682, 23.078], [5.302, 0.934, 21.26], [4.451, 0.741, 17.882], [10.269, 6.267, 16.831], [6.766, 9.695, 19.365], [10.551, 7.933, 21.264], [5.438, 2.529, 17.646], [5.303, 7.932, 21.265], [9.143, 2.548, 19.274], [10.552, 4.434, 21.262], [8.279, 0.737, 15.695], [2.536, 2.683, 23.02], [9.683, 0.863, 16.967], [9.083, 4.431, 22.655], [6.42, 2.682, 21.556], [7.901, 4.357, 18.9], [10.229, 6.182, 23.078], [7.411, 4.156, 15.569], [1.867, 9.759, 19.229], [5.302, 4.431, 21.264], [2.578, 0.93, 21.064], [7.015, 7.742, 17.375], [1.168, 6.184, 21.552], [2.537, 9.686, 23.025], [3.83, 4.43, 22.652], [7.788, 2.685, 23.034], [7.83, 4.428, 21.071], [7.824, 2.298, 14.629], [2.493, 4.639, 18.861], [8.08, 7.922, 19.043], [7.83, 0.938, 21.071], [7.045, 1.019, 17.265], [7.829, 7.932, 21.07], [4.978, 9.682, 23.076], [3.83, 0.931, 22.65], [9.074, 6.159, 18.539], [6.417, 6.181, 21.554], [6.341, 4.55, 17.434], [3.832, 7.931, 22.653], [7.787, 9.686, 23.025], [3.808, 3.069, 18.593], [2.58, 4.434, 21.066], [1.207, 7.581, 17.505], [9.082, 7.932, 22.654], [10.231, 2.681, 23.075], [10.551, 0.932, 21.26], [1.774, 1.262, 17.148], [6.588, 2.689, 19.345], [4.978, 2.68, 23.078], [1.446, 2.716, 19.416], [4.602, 10.393, 14.993], [2.746, 1.139, 18.866], [7.788, 6.184, 23.027], [0.961, 5.965, 15.203], [9.679, 8.072, 15.733], [2.58, 7.932, 21.07], [1.167, 9.683, 21.55], [9.083, 0.932, 22.654], [8.702, 3.697, 17.1], [0.535, 7.946, 14.056], [3.901, 2.126, 13.057], [0.616, 9.635, 17.075], [5.415, 2.796, 15.614], [5.663, 9.641, 17.032], [2.009, 9.079, 15.016], [7.407, 7.462, 15.241], [0.946, 4.61, 17.435], [9.299, 9.509, 18.841], [2.917, 1.506, 15.127], [3.828, 5.316, 12.326], [8.695, 5.711, 15.511], [4.521, 4.466, 14.021], [5.864, 1.411, 13.671], [3.333, 6.419, 14.669], [7.803, 3.188, 10.996], [10.583, 2.683, 17.705], [7.266, 9.67, 15.246]]}, "run_times": ["melt and quench of 2 cells with the learned potential PET-MAD, 64 runs (163 atoms): 2,431 to 6,362 s each on 4 vCPUs (AMD EPYC, Intel Xeon).", "r²SCAN relaxation, 128 runs (163 atoms): 152 to 1,458 s each on 16 vCPUs (AMD EPYC, Intel Xeon).", "HSE06 single point, 4 runs (163 atoms): 861 to 1,273 s each on 16 vCPUs (AMD EPYC, Intel Xeon)."]}